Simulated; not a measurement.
{"formula": "AmCl3·6H2O", "space_group": "P2/c", "property": "relaxed structure and formation energy", "method": {"name": "r²SCAN+rVV10", "program": "dft", "known_error": "On molecular and organic crystals with hydrogen in our tests, none with a Hubbard U, it put 14 formation energies 0.1 eV per atom below their measured enthalpies, and made volumes 5% too small, on average."}, "notes": ["DFT took every step of the relaxation. No distortion of lower symmetry was looked for, except any that an order of spins or orbitals brings, so the crystal may be unstable against one.", "The values with spin–orbit coupling rest on a further run, with no atom moved and the spins started along c. All the others leave it out. With Pa to Cm we haven't tested the coupling's effect on the formation energy against measurement, and it can differ much between functionals and between programs.", "The hull is built from a list of measured and predicted phases of these elements, in the same method. Most of those were relaxed by a learned potential and then loosely by DFT, which in a few left the potential's cell as it was.", "In our tests the cohesive energies of Th to Cm missed by up to 1 eV per atom.", "The density takes Am's mass number as 243.", "The formation energy leaves out zero-point energy, which matters with so much hydrogen.", "The cohesive energy is relative to free atoms, and not to free molecules.", "A label such as O1 counts that element's sites, in the structure's order.", "Our list of phases has no other structure of this formula, so none was compared.", "Nearly all the compounds of Am from which the hull is built are copies of like elements' compounds, so a missing competing phase is likelier than usual.", "A partly filled 5f shell has several states in r²SCAN, and a calculation can end in one that is up to 0.1 eV per atom above the lowest, with another gap and another ranking of the magnetic orders. In our tests against measurement, r²SCAN bound trivalent americium too weakly, by about 0.8 eV for each Am atom, and tetravalent by 0.4. So it can make americium divalent where it really isn't.", "The moments on americium are the spins alone, without the orbital moment. In trivalent americium, the usual kind, the orbital moment cancels the spin, so americium may really have no moment.", "Americium has no stable isotope, so this crystal is radioactive.", "Its two gaps alone don't show whether spin–orbit coupling has inverted the bands.", "With spin–orbit coupling a gap in r²SCAN+rVV10 is usually too narrow, unless the bands are inverted, so it needn't be nearer the real one than the gap without.", "r²SCAN+rVV10 can choose the wrong magnetic order, or give one to a crystal that really has none."], "caution": "Some of these results are doubtful; see the notes after them.", "structure": {"cell": {"a": 7.969, "b": 6.422, "c": 12.052, "beta": 127.75}, "sites": [["Am", "2e", 0, 0.1463, 0.25], ["O", "4g", 0.0567, 0.4207, 0.1371], ["O", "4g", 0.2657, 0.0372, 0.2187], ["O", "4g", 0.3327, 0.3145, 0.4385], ["H", "4g", 0.0289, 0.4522, 0.893], ["H", "4g", 0.1996, 0.467, 0.1754], ["H", "4g", 0.2535, 0.0843, 0.1366], ["H", "4g", 0.3308, 0.1001, 0.7406], ["H", "4g", 0.3718, 0.3519, 0.5301], ["H", "4g", 0.4643, 0.2632, 0.4585], ["Cl", "2f", 0.5, 0.6118, 0.25], ["Cl", "4g", 0.2153, 0.173, 0.9504]], "relaxed_in": "r²SCAN+rVV10", "before_relaxation": {"source": "a guess, made by putting other elements into another crystal's structure, with its cell estimated from like compounds, by learned potentials and a fit to DFT's volumes", "space_group": "P2/c", "cell": {"a": 8.088, "b": 6.658, "c": 12.329, "beta": 127.46}, "sites": [["Am", "2e", 0, 0.1452, 0.25], ["O", "4g", 0.0596, 0.4258, 0.146], ["O", "4g", 0.2628, 0.046, 0.2173], ["O", "4g", 0.3359, 0.2965, 0.4415], ["H", "4g", 0.0264, 0.4505, 0.8847], ["H", "4g", 0.2008, 0.4719, 0.1829], ["H", "4g", 0.2452, 0.0903, 0.1341], ["H", "4g", 0.3282, 0.0878, 0.7387], ["H", "4g", 0.3741, 0.33, 0.5323], ["H", "4g", 0.4672, 0.2523, 0.4595], ["Cl", "2f", 0.5, 0.6392, 0.25], ["Cl", "4g", 0.2039, 0.1739, 0.9486]]}}, "values": {"formation_energy_eV_per_atom": -1.338, "energy_above_hull_meV_per_atom": 0, "cohesive_energy_eV_per_atom": 3.69, "band_gap_eV": 0.81, "gap_is_direct": true, "least_direct_gap_eV": 0.81, "density_g_per_cm3": 3.12, "volume_Å3_per_atom": 11.08, "magnetic_order": "ferromagnetic", "kind_of_order_is_decided_in_this_method": false, "net_moment_μB_per_formula_unit": 6.0, "formation_energy_with_spin_orbit_eV_per_atom": -1.343, "band_gap_with_spin_orbit_eV": 0.49, "dimensions_of_bonding": 0, "is_polar": false, "nearest_neighbours_Å": {"O–H": 0.97, "H–Cl": 2.15, "Am–O": 2.43}, "neighbours": {"Am": "6 O (2 at 2.43, 2 at 2.45 and 2 at 2.47 Å) and 2 Cl at 2.81 Å", "O1, O2 and O3": "2 H at 0.97 to 0.98 Å (105° apart) and 1 Am at 2.43 to 2.47 Å", "H1, H2, H3, H5 and H6": "1 O at 0.98 Å, facing 1 Cl at 2.15 to 2.19 Å (O–H···Cl 167 to 177°)", "H4": "1 O at 0.97 Å, facing 1 Cl at 2.25 Å (O–H···Cl 164°)", "Cl1": "6 H (2 at 2.18, 2 at 2.19 and 2 at 2.25 Å)", "Cl2": "3 H at 2.15 Å (bonded to other atoms) and 1 Am at 2.81 Å"}, "lowest_mixture_of_other_formulas": [{"formula": "(H3O)Cl·3H2O", "space_group": "P2_1", "share_of_atoms": 0.764, "formation_energy_eV_per_atom": -1.045, "structure_is_by_analogy": true}, {"formula": "Am(OH)2Cl", "space_group": "P2_1/m", "share_of_atoms": 0.164, "formation_energy_eV_per_atom": -2.104, "structure_is_by_analogy": true}, {"formula": "AmCl3", "space_group": "P6_3/m", "share_of_atoms": 0.073, "formation_energy_eV_per_atom": -2.402}], "energy_above_that_mixture_meV_per_atom": -21}, "notes_on_the_results": {"notes": ["The lowest orders that were compared lie within 1 meV per magnetic atom of each other, so in this method the crystal would order only below about 10 K, if at all, unless other pairs of spins couple more strongly.", "The strongest bonds, judged by their lengths, form separate AmO₆H₁₂Cl₂ groups and single Cl atoms, and the shortest contact between those is H–Cl at 2.15 Å. That joins two of one kind of part, and not parts of different kinds. Between atoms other than H it is O–O at 3.02 Å.", "The formation energy is relative to double hcp Am (antiferromagnetic in r²SCAN+rVV10, unlike the real metal), O₂ molecules, H₂ molecules and Cl₂ molecules.", "The relaxed crystal is itself among the listed phases, one built by analogy with a form of NdO₆H₁₂Cl₃.", "The magnetic order is undecided, since the lowest states are too close to rank with confidence.", "The band gap is direct, at Γ. Both edges of the gap belong to the majority spin. The valence bands are as high at the zone-boundary point k = (0.5, 0, 0), to within 0.01 eV. r²SCAN puts the filled 5f levels of americium too high and the empty ones too low, so the real gap may be much wider than r²SCAN's, as it was by 1.5 to 2 eV in our tests of three dioxides. Here k is in the reciprocal axes of the conventional cell."]}, "run_times": {"relaxation_and_ground_state": ["r²SCAN+rVV10 single point, 15 runs (spin-polarised): from 17 s (44 atoms, 32 k-points, light settings) to 1.9 min (44 atoms, 96 k-points) on 16 vCPUs, summing to 13 min.", "r²SCAN+rVV10 relaxation, 3 runs (44 atoms, spin-polarised): from 3.4 min (80 k-points, 2 steps) to 4.7 min (48 k-points, 12 steps) on 16 vCPUs, summing to 12 min.", "r²SCAN+rVV10 single point with band energies, 3 runs (44 atoms, spin-polarised): from 63 s (24 k-points, bands at 16 k-points) to 2.5 min (80 k-points, bands at 98 k-points) on 16 vCPUs (Intel Xeon), summing to 5.0 min.", "r²SCAN+rVV10+SOC single point with band energies, 2 runs (44 atoms, 24 k-points): 6.1 min (bands at 16 k-points) and 41 min (with a search for the band edges over many further k-points) on 16 vCPUs (Intel Xeon).", "Together these used 20 vCPU-hours."]}}